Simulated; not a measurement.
{"formula": "NaCaInBr4", "space_group": "Imma", "property": "relaxed structure and formation energy", "method": {"name": "r²SCAN+rVV10", "program": "dft"}, "notes": ["A learned potential took the relaxation's first steps, and DFT finished it. No distortion of lower symmetry was looked for, except any that an order of spins or orbitals brings, so the crystal may be unstable against one.", "The hull is built from a list of measured and predicted phases of these elements, in the same method. Most of those were relaxed by a learned potential and then loosely by DFT, which in a few left the potential's cell as it was.", "A label such as Br1 counts that element's sites, in the structure's order.", "The formation energy is relative to bcc Na, fcc Ca, fcc In and solid Br₂.", "Our list of phases has no other structure of this formula, so none was compared.", "The gap of a halide in r²SCAN+rVV10 is typically 25 to 35% too narrow, by our tests."], "values": {"formation_energy_eV_per_atom": -1.655, "energy_above_hull_meV_per_atom": 58, "cohesive_energy_eV_per_atom": 3.36, "band_gap_eV": 3.38, "gap_is_direct": false, "least_direct_gap_eV": 3.56, "density_g_per_cm3": 3.54, "volume_Å3_per_atom": 33.32, "magnetic_order": "none", "dimensions_of_bonding": 3, "is_polar": false, "nearest_neighbours_Å": {"Ca–Br": 2.86, "Na–Br": 2.91, "In–Br": 3.08}, "neighbours": {"Na": "6 Br (2 at 2.91 and 4 at 3.15 Å) [NaBr₆ octahedron, angles 72 to 108°]", "Ca": "6 Br (2 at 2.86 and 4 at 2.89 Å) [CaBr₆ octahedron, angles 83 to 97°]", "In": "6 Br (2 at 3.08, 2 at 3.18 and 2 at 3.62 Å)", "Br1": "2 Ca at 2.89 Å, 1 Na at 2.91 Å and 1 In at 3.18 Å", "Br2": "1 Ca at 2.86 Å, 2 In at 3.08 and 3.62 Å and 2 Na at 3.15 Å"}, "lowest_mixture_of_other_formulas": [{"formula": "CaInBr3", "space_group": "Cmcm", "share_of_atoms": 0.714, "formation_energy_eV_per_atom": -1.678, "structure_is_from": "the Materials Project"}, {"formula": "NaBr", "space_group": "Fm-3m", "share_of_atoms": 0.286, "formation_energy_eV_per_atom": -1.8, "structure_is_from": "the Materials Project"}], "energy_above_that_mixture_meV_per_atom": 58}, "structure": {"cell": {"a": 8.614, "b": 10.147, "c": 10.676}, "sites": [["Na", "4a", 0, 0, 0], ["Ca", "4c", 0.25, 0.25, 0.25], ["In", "4e", 0, 0.25, 0.6916], ["Br", "8h", 0, 0.0602, 0.2666], ["Br", "8i", 0.2151, 0.25, 0.9832]], "relaxed_in": "r²SCAN+rVV10", "before_relaxation": {"source": "a calculated one from the Alexandria database", "space_group": "Imma", "cell": {"a": 8.783, "b": 10.273, "c": 11.052}, "sites": [["Na", "4a", 0, 0, 0], ["Ca", "4c", 0.25, 0.25, 0.25], ["In", "4e", 0, 0.25, 0.6805], ["Br", "8h", 0, 0.0609, 0.2603], ["Br", "8i", 0.217, 0.25, 0.9883]]}}, "notes_on_the_results": {"notes": ["Through its 6 Br, Na shares faces with 2 In, edges with 2 Na and 4 Ca, and corners with 4 In. Through its 6 Br, Ca shares edges with 4 Na and 2 Ca, and corners with 8 In. Through its 6 Br, In shares faces with 2 Na, edges with 2 In, and corners with 4 Na and 8 Ca.", "No moments survive from a start with parallel spins.", "The band gap is indirect, from the zone-boundary point k = (0.5, 0.5, 0.5) to a point near k = (0.11, 0, 0). The least direct gap lies at a point near k = (0.19, 0.5, 0.48). Here k is in the reciprocal axes of the conventional cell."], "on_the_method": {"known_error": "On compounds with a large volume per atom in our tests, it missed measured formation enthalpies by 0.06 eV per atom and volumes by 1.7% on average. Its competing phases and elements may have used any of our builds. Put on one zero, their energies agreed within 0.13 meV per atom in nine of ten, but about one magnetic run in fifty ended in another state."}}, "run_times": {"relaxation_and_ground_state": ["The learned potential PET-MAD, first guess at the structure, which DFT may not use (14 atoms): 10 s on 4 vCPUs (Intel Xeon).", "r²SCAN+rVV10 single point (14 atoms, 3×3×3 k-mesh, spin-polarised): 21 s on 4 vCPUs (Intel Xeon).", "r²SCAN+rVV10 relaxation, 3 runs (14 atoms): from 9 s (96 k-points, 2 steps) to 18 s (3×3×3 k-mesh, 7 steps) on 16 vCPUs (Intel Xeon), summing to 38 s.", "r²SCAN+rVV10 single point with band energies, 3 runs (14 atoms, 3×3×3 k-mesh): from 11 s (bands at 51 k-points) to 13 s (bands at 56 k-points) on 16 vCPUs (Intel Xeon), summing to 35 s.", "Together these used 22 vCPU-minutes."]}}